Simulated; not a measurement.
{"property": "capture of carriers at a defect's level", "host": "monoclinic HfO₂", "formula": "HfO2", "space_group": "P2_1/c", "defect": "Sc on a site of Hf next to Ti on a site of Hf", "symbol": "Sc_Hf–Ti_Hf", "level": "(+1/0)", "series": ["Capture at the levels of Sc_Hf–Ti_Hf in monoclinic HfO₂", "Capture at the (+1/0) level of Sc_Hf in monoclinic HfO₂, alone and with a neighbouring defect", "Capture at the (+1/0) level of Ti_Hf in monoclinic HfO₂, alone and with a neighbouring defect"], "method": "Every value is calculated by DFT, and not measured, in our plane-wave PAW DFT code. Each is under its method's name: the screened hybrid HSE06; DD-r²SCAN, which is r²SCAN with a share of 1/ε∞ = 0.22 of unscreened exact exchange; the middle-range hybrid HISS; or plain r²SCAN, whose gap is too narrow. The cell has 144 sites, on r²SCAN's lattice, with one mean-value k-point and smooth cutoffs centred on 510 eV (HSE06 and HISS) and 540 eV (DD-r²SCAN and r²SCAN). Each charge's start came from a search of many sites, shapes and spins in r²SCAN and HSE06, on an earlier build. HSE06 relaxed those starts. To find two states that a downhill path joins, one charge's structure is then given the other charge and relaxed. Each method relaxed both states at those spins, and followed each along the line through the minima, with closed shells kept unpolarised. Lower electronic states were searched for at both minima's structures, and not at the other points. The points take a looser SCF tolerance than the default, which moved a test's energy by under 0.2 meV. Where the carrier leaves its orbital on the defect, the difference of the two curves is extended as a straight line. Levels have Kumagai and Oba's correction (Phys. Rev. B 89, 195205), and count from that method's own band edges. The ions beyond the cell are added, as a second vibration that a point charge displaces, to the relaxation energies, Huang–Rhys factors, light, barriers and cross-sections. Cross-sections follow Alkauskas, Yan and Van de Walle (Phys. Rev. B 90, 075202), on each method's anharmonic curves. All take HSE06's electron–phonon coupling with the bands within 26 meV of the edge, uncorrected for the cell's charge, and a point charge's Sommerfeld factor at HSE06's harmonic mean mass. That analysis is by our own code. There is no spin–orbit coupling, dispersion term, vibrational entropy or narrowing of the gap by vibrations.", "lab_check": {"result": "This kind missed most of the marks that were set before it was compared with measurements. Only its levels passed. The figures are HSE06's, mostly for Si, Ge and GaN, and no gate oxide or silicon nitride was checked.", "levels": "Passed in HSE06 and DD-r²SCAN, and missed in the other two. 55 of 57 were found, and missed by 0.13 eV on average (10% of the gap), and by up to 0.67. DD-r²SCAN's missed by 0.13, HISS's by 0.18 and r²SCAN's by 0.28. Differences within a host missed by 0.14 eV, which is 90% of their mean size, though those over 0.2 eV had the right sign in 93% of pairs. The only three in oxides (Ga₂O₃ and ZnO) were all about 0.4 eV too shallow (34 to 71% of their depth). HSE06's gaps of GaN and AlN are 8% too narrow, and the other hybrids' 5 to 16% too wide. Oxides' gaps may be further off.", "relaxation_energies": "Missed. 20 were too large by 0.17 eV on average (53% of the measured mean), as an offset and not a factor, and the other hybrids' were larger still. In GaN about 0.07 eV of that comes from how the measured ones are defined. Changes within a host were good to 28%, and those over 0.1 eV had the right sign in 96% of pairs. Ten phonon energies were 37% too low, largely as they leave out the ions beyond the cell.", "light": "Missed. All 16 energies were too low, by 0.45 eV on average (17%; DD-r²SCAN's missed by 12% and HISS's by 11%) and by up to 1.3 in ZnO, though changes over 0.2 eV within a host all had the right sign. Ten widths in GaN were within 11% on average, but their order was unreliable.", "cross_sections": "Missed badly. 30 of 44 got a value. The 16 that release under three times their relaxation energy were off by a median factor of 10, and by up to 10⁵. The other 14 were off by a median factor of about 6,000, and by up to 10¹⁰ or more, nearly all too low, as were all 7 at attractive centres.", "barriers": "Missed. The cross-sections' own had a value for only 11, which missed by 0.02 eV on average, or as much as their size. Of the 16 classical barriers on the curves, 8 were under 0.1 eV, and the rest were 0.12 to 2.3 eV. So a high barrier or a small cross-section here doesn't show that the real capture is slow."}, "known_error": "A random sample, of 69 levels of 25 defects, was repeated in HSE06 in a cell about twice as large, at one k-point. In gaps over 2 eV the levels moved by 0.3% of the gap on average, the relaxation energies by 1.5% of their mean and the barriers by 5% of theirs. In narrower gaps those were 1.3%, 7% and 27%, the last mostly in a few cases. Cross-sections typically moved under twofold, but at worst by over 10⁵ (in Ge). By the later, fuller set of those repeats, about one in nine distances between the minima, and one in seven Huang–Rhys factors, moved by 10% or more. Searching 26 crossings in all coordinates changed their barriers by about 20% of their mean, and lowered 5 by over 0.1 eV. In a small cell, VASP's HSE06 repeated 172 sums of the two relaxation energies to 0.3% of their mean in the wider gaps, and to 0.5% in the narrower. In one more it ended in another electronic state, and was 55% higher. A barrier that rests on an extended curve is rough. Searching 61 defects again, with three times the random moves, found a lower state at 7 of their 183 stable charges (4%).", "definitions": "Q is the mass-weighted distance along the straight line from the higher charge's minimum (x = 0) to the lower's (x = 1). A charge's relaxation energy is its energy at the other's structure above its own minimum. Its phonon energy is from the cell's curvature along Q about that minimum, and its Huang–Rhys factor counts the phonons in its relaxation. A barrier on the curves is the least classical energy at which the two states meet, with the carrier at its band's edge. Tunnelling or a crossing off the line can make a real activation energy far lower, and a repulsive centre's field adds to it. Marcus's is (released − λ)²/4λ, for the mean relaxation energy λ, where the two are within twofold. A capture is inverted if it releases more than the final charge's relaxation energy. Light's energies are vertical ones, between the level and that band's edge. They're given where they lie in the gap and both charges keep the carrier on the defect, and don't show that it glows. A width is at half height, for a Gaussian. It takes one vibration along the line for all those in the cell, and so is narrower than they would give wherever soft and stiff ones both take part. A cross-section is for direct capture by many phonons alone, into one final structure, and is the coefficient over √(3kT/m), with the density-of-states mass. It leaves out capture through excited or hydrogen-like states, other vibrations, Auger capture and light, so a real one can be far larger. The carrier is taken to be in its band, though many oxides trap holes by themselves. A host's atom between the sites, with an empty site beside it, has sometimes just swung aside by about 1 Å, with its bonds whole. A small v is a vacancy.", "notes_with_values_in_HSE06_unless_they_name_another_method": ["In this host HSE06 traps a hole with no defect, about 0.11 eV from its band's edge. So a defect binds one only by as much as its level is deeper than that.", "Some of these results are doubtful; see the notes after them."], "band_gap_eV": {"HSE06": 5.72, "DD-r²SCAN": 6.58, "HISS": 6.58, "r²SCAN": 4.59}, "level_above_valence_band_eV": {"HSE06": 0.39, "DD-r²SCAN": 0.87, "HISS": 0.91}, "distance_between_the_minima_u½Å": {"HSE06": 3.07, "DD-r²SCAN": 3.19, "HISS": 3.27}, "longest_move_of_an_atom_Å": {"HSE06": 0.17, "DD-r²SCAN": 0.16, "HISS": 0.16}, "part_of_each_relaxation_energy_from_ions_beyond_the_cell_eV": 0.28, "states": [{"charge": 1, "net_spin_μB": 2, "structure_in_HSE06": "One Sc lies on a 7-fold site of Hf, with 7 O at 2.10 to 2.30 Å. One Ti lies on a 7-fold site of Hf, with 7 O at 1.83 to 2.26 Å. Those two atoms are 3.89 Å apart.", "relaxation_is_a_rough_one_from_an_extended_curve_in": "HSE06, DD-r²SCAN and HISS", "relaxation_energy_eV": {"HSE06": 1.09, "DD-r²SCAN": 1.15, "HISS": 1.39}, "phonon_energy_meV": {"HSE06": 28, "DD-r²SCAN": 29, "HISS": 30}, "Huang_Rhys_factor": {"HSE06": 33.0, "DD-r²SCAN": 34.0, "HISS": 41.0}}, {"charge": 0, "net_spin_μB": 1, "structure_in_HSE06": "One Sc lies on a 7-fold site of Hf, with 7 O at 2.05 to 2.29 Å. One Ti lies on a 7-fold site of Hf, with 7 O at 1.82 to 2.27 Å. Those two atoms are 3.89 Å apart.", "relaxation_energy_eV": {"HSE06": 1.26, "DD-r²SCAN": 1.41, "HISS": 1.49}, "phonon_energy_meV": {"HSE06": 31, "DD-r²SCAN": 31, "HISS": 32}, "Huang_Rhys_factor": {"HSE06": 35.0, "DD-r²SCAN": 39.0, "HISS": 41.0}}], "electron_capture": {"reaction": "Sc_Hf–Ti_Hf(+1) + e⁻ → Sc_Hf–Ti_Hf(0)", "centre": "attractive", "energy_released_eV": {"HSE06": 5.33, "DD-r²SCAN": 5.71, "HISS": 5.66}, "barrier_rests_on_an_extended_curve_in": "HSE06, DD-r²SCAN and HISS", "barrier_on_the_curves_eV": {"HSE06": "over 2.5", "DD-r²SCAN": "over 2.5", "HISS": "over 2.5"}, "Marcus's_barrier_eV": {"HSE06": "over 2.5", "DD-r²SCAN": "over 2.5", "HISS": "over 2.5"}, "emitted_light_eV": {"HSE06": 4.07, "DD-r²SCAN": 4.3, "HISS": 4.17}, "its_width_at_0_K_eV": {"DD-r²SCAN": 0.56, "HISS": 0.57}, "no_cross_section": "No usable electron–phonon coupling was obtained."}, "hole_capture": {"reaction": "Sc_Hf–Ti_Hf(0) + h⁺ → Sc_Hf–Ti_Hf(+1)", "centre": "neutral", "energy_released_eV": {"HSE06": 0.39, "DD-r²SCAN": 0.87, "HISS": 0.91}, "barrier_rests_on_an_extended_curve_in": "HSE06, DD-r²SCAN and HISS", "barrier_on_the_curves_eV": {"DD-r²SCAN": 0.02, "HISS": 0.04}, "Marcus's_barrier_eV": {"HSE06": 0.13, "DD-r²SCAN": 0.03, "HISS": 0.05}, "absorbed_light_that_frees_the_carrier_eV": {"HSE06": 1.65, "DD-r²SCAN": 2.28, "HISS": 2.41}, "no_cross_section": "No usable electron–phonon coupling was obtained."}, "agreement_between_methods": {"the_level_lies": {"in the gap's lower half": "HSE06, DD-r²SCAN and HISS"}, "the_lower_barrier_on_the_curves_is": {"the hole's": "HSE06, DD-r²SCAN and HISS"}, "the_electron's_capture_is": {"inverted": "HSE06, DD-r²SCAN and HISS"}, "the_hole's_capture_is": {"not inverted": "HSE06, DD-r²SCAN and HISS"}, "range_of_λ_among_the_hybrids_as_percent_of_its_mean": 20}, "atoms_in_HSE06": {"orbital_that_takes_the_carrier": "By Löwdin's projections at x = 0.5 and one k-point, which can make like atoms differ, it has 57% on O11 (mostly p), 9% on O13 (mostly p) and 8% on O6 (mostly p), and 6% on the half of the atoms that is furthest from the defect.", "bonds_and_near_distances_that_change_most_Å_from_+1_to_0": ["Hf1–O11 2.245 → 2.107", "O11–Sc1 2.177 → 2.046", "Hf2–O11 2.154 → 2.024", "O8–Sc1 2.142 → 2.271", "Hf2–O16 2.083 → 2.176", "Hf2–O15 2.194 → 2.286"], "columns": "atom | place at x = 0, in Å from the defect's middle | move to x = 1, in Å | moments at x = 0 and 1, in μB | Bader charges likewise", "nearest_atoms": ["Sc1 | -1.53 1.18 0.22 | 0.08 0.11 -0.04 | 0.01 0.00 | 2.19 2.19", "Ti1 | 1.53 -1.18 -0.22 | 0.01 0.00 0.01 | -0.02 -0.02 | 2.41 2.41", "O1 | 0.29 -0.02 0.45 | 0.03 0.02 -0.01 | 0.11 0.10 | -1.20 -1.20", "O2 | 2.97 -0.18 -1.16 | 0.00 -0.01 0.00 | 0.00 0.00 | -1.36 -1.36", "O3 | -0.14 -2.35 -0.47 | 0.01 0.01 0.00 | 0.76 0.76 | -0.83 -0.84", "O4 | 2.08 -2.65 1.11 | 0.00 -0.01 0.00 | 0.00 0.00 | -1.36 -1.37", "O5 | 0.73 -0.65 -2.06 | 0.00 0.00 -0.01 | 0.01 0.01 | -1.31 -1.32", "O6 | -0.64 2.01 1.94 | -0.04 -0.07 0.11 | 0.06 0.00 | -1.33 -1.35", "O7 | -2.12 -0.23 -1.23 | 0.02 0.02 -0.01 | 0.01 0.01 | -1.40 -1.41", "O8 | -2.57 -0.28 1.40 | 0.00 0.00 -0.01 | 0.00 0.00 | -1.40 -1.40", "O9 | 2.59 -0.21 1.37 | 0.01 -0.01 0.00 | 0.00 0.00 | -1.37 -1.37", "O10 | -3.04 2.40 1.18 | 0.01 0.02 0.00 | 0.00 0.00 | -1.41 -1.41", "O11 | -0.16 2.66 -0.60 | -0.11 0.12 0.04 | 0.75 0.00 | -0.86 -1.36", "O12 | 2.50 -2.81 -1.44 | 0.00 -0.01 0.00 | 0.01 0.01 | -1.38 -1.38", "Hf1 | -1.08 3.51 -2.46 | 0.04 -0.06 0.06 | 0.00 0.00 | 2.77 2.77", "O13 | 0.14 1.97 -3.06 | 0.01 -0.01 -0.10 | 0.09 0.00 | -1.32 -1.36", "Hf2 | 1.54 3.93 -0.24 | -0.13 -0.06 -0.01 | 0.01 0.00 | 2.76 2.77", "O14 | 0.24 5.31 0.49 | 0.03 0.09 -0.01 | 0.03 0.00 | -1.35 -1.36", "O15 | 2.59 4.95 1.40 | -0.01 -0.01 0.01 | 0.00 0.00 | -1.41 -1.41", "O16 | 3.02 5.03 -1.21 | -0.03 -0.02 0.00 | 0.00 0.00 | -1.40 -1.41"]}, "curves_in_HSE06": {"columns": "x | Q in u½Å | the cell's energy in eV above its own minimum, of Sc_Hf–Ti_Hf(+1) | of Sc_Hf–Ti_Hf(0). Brackets mark a point that the curve leaves out, as one charge's electrons are changing their state there or before it, and a dash one that wasn't obtained.", "points": ["-1.69 | -5.18 | 2.583 | –", "-1.24 | -3.80 | 1.399 | –", "-0.82 | -2.51 | 0.604 | (1.655)", "-0.41 | -1.27 | 0.153 | (1.183)", "0.00 | 0.00 | 0.000 | (0.978)", "0.25 | 0.77 | 0.052 | 0.588", "0.50 | 1.53 | 0.195 | 0.266", "0.75 | 2.30 | (0.375) | 0.067", "1.00 | 3.07 | (0.435) | 0.000", "1.36 | 4.18 | (0.567) | 0.145", "1.73 | 5.31 | (1.000) | 0.606", "2.11 | 6.46 | (1.768) | 1.406", "2.49 | 7.65 | (2.934) | 2.605"]}, "host_crystal": {"primitive_cell_Å": ["5.1136 0.0000 -0.0068", "0.0000 5.1816 0.0000", "-0.8647 0.0000 5.2237"], "supercell_matrix": [[-1, 2, -1], [1, 2, 1], [2, -1, -1]], "nearest_image_Å": 12.4, "means_over_directions_in_r²SCAN": {"optical_permittivity": 4.55, "static_permittivity": 17.6, "mean_longitudinal_optical_phonon_meV": 83}, "masses_of_one_band_and_valley_in_HSE06": {"electron": {"density_of_states": 1.6, "harmonic_mean": 1.3}, "hole": {"density_of_states": 3.1, "harmonic_mean": 2.7}}}, "notes_on_the_results": {"notes_with_values_in_HSE06_unless_they_name_another_method": ["The search for starts, in HSE06 or r²SCAN, met a state well under its own lowest Sc_Hf–Ti_Hf(+1), at this charge or another, in which the host had rearranged further or another defect had formed. That state wasn't taken as a start.", "This Sc_Hf–Ti_Hf(0) lies 0.04 eV above the lowest that was found at that charge. The level between the two charges' lowest states is at 0.35 eV from the valence band's edge.", "The search for starts, in HSE06 or r²SCAN, met a state well under its own lowest Sc_Hf–Ti_Hf(0), at this charge or another, in which the host had rearranged further or another defect had formed. That state wasn't taken as a start.", "In HSE06 the carrier changes its orbital on the defect between the minima. The curves keep to one orbital, so barriers beyond that change are less sure.", "In r²SCAN a carrier spread over the cell on relaxing, so there are no values.", "With no defect, this host traps two holes in HSE06 as an O–O bond, and this level is little deeper than that, if at all. "]}, "run_times": ["HSE06 relaxation and search for lower electronic states in our DFT code, 3 runs (144 atoms): 38 to 54 s each on one H100.", "HSE06 in our DFT code: both charges' relaxations, the points of both curves, and the searches for lower electronic states (144 atoms): 392 s on one H100.", "HSE06 relaxation of the perfect supercell, and band edges in the primitive cell, in our DFT code (144 atoms): 19 s on one H200.", "HSE06 electron–phonon couplings with the band edges in our DFT code (144 atoms): 131 s on one H100.", "DD-r²SCAN in our DFT code: both charges' relaxations, the points of both curves, and the searches for lower electronic states (144 atoms): 474 s on one H100.", "DD-r²SCAN relaxation of the perfect supercell, and band edges in the primitive cell, in our DFT code (144 atoms): 17 s on one H200.", "HISS in our DFT code: both charges' relaxations, the points of both curves, and the searches for lower electronic states (144 atoms): 444 s on one H100.", "HISS relaxation of the perfect supercell, and band edges in the primitive cell, in our DFT code (144 atoms): 49 s on one H200.", "r²SCAN in our DFT code: both charges' relaxations, the points of both curves, and the searches for lower electronic states (144 atoms): 3,130 s on 32 vCPUs (AMD EPYC 9755).", "r²SCAN relaxation of the perfect supercell, and band edges in the primitive cell, in our DFT code (144 atoms): 20 s on 32 vCPUs (AMD EPYC)."]}